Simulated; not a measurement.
{"formula": "Y2Pt3Ga9", "space_group": "C2/c", "property": "orbital make-up of the electronic states", "method": {"name": "r²SCAN, with Löwdin's projections of the states", "program": "our DFT code", "known_error": "In our tests on 61 crystals, our DFT code and VASP agreed within 0.05 eV on a centre and 1 point on a share nine times in ten, but another choice of orbitals often changes a share by 10 to 60% of itself, and typically moves a centre by 0.1 eV, or by 0.3 for an early metal's d and 0.7 for a metal's p."}, "notes": ["Our DFT code projects the states on free atoms' orbitals, made orthogonal by Löwdin's method, and our own script averages over energy, so counts and shares are approximate.", "A shell's centre is the mean energy of the middle 80% of its filled states, over all its element's atoms, and its marks are the means around their 10% and 90% points. Its count includes its share of the bonds, so a formally empty shell has one too.", "Energies are from the Fermi level, and states are counted down to −12 eV, or −17 for Y 4d, Ga 4s and Ga 4p. A shell may have gaps between its marks, so its centre is a mean and needn't be a level. Weight in a distant band can pull a mark far out, and the centre too.", "Densities of states are of both spins, and are converged to about 5%, except beside narrow peaks and in dips. Those at the Fermi level are averaged over about 0.1 eV, so beside a steep edge they take in its tail.", "The rest of the states lies in shells that aren't named, such as most elements' outer s, or in no orbital, as between the atoms. Most metals' empty p shells aren't projected on, so their neighbours' counts and shares take in part of that weight.", "The d shell of Y is wide enough to take in part of the neighbours' states, so its weight in the filled states and at the Fermi level can be too high.", "These states are calculated without spin–orbit coupling, which would split Pt 5d."], "structure": {"cell": {"a": 13.184, "b": 7.636, "c": 10.43, "beta": 114.59}, "sites": [["Y", "8f", 0.1675, 0.0844, 0.2511], ["Pt", "4c", 0.25, 0.25, 0], ["Pt", "8f", 0.0858, 0.247, 0.502], ["Ga", "4e", 0, 0.3769, 0.25], ["Ga", "8f", 0.0571, 0.0824, 0.9215], ["Ga", "8f", 0.1013, 0.3154, 0.7498], ["Ga", "8f", 0.1082, 0.4154, 0.0744], ["Ga", "8f", 0.2233, 0.4174, 0.4201]], "relaxed_in": "r²SCAN", "starting_structure": "a calculated one from the Alexandria database"}, "values": {"filled_shells": {"Y 4d": {"electrons_per_atom": 2.3, "centre_eV": -3.49, "lower_mark_eV": -8.2, "upper_mark_eV": -0.9}, "Pt 5d": {"electrons_per_atom": 8.9, "centre_eV": -4.88, "lower_mark_eV": -6.7, "upper_mark_eV": -3.0}, "Ga 4s": {"electrons_per_atom": 1.1, "centre_eV": -7.5, "lower_mark_eV": -11.1, "upper_mark_eV": -2.5}, "Ga 4p": {"electrons_per_atom": 2.1, "centre_eV": -4.82, "lower_mark_eV": -9.6, "upper_mark_eV": -1.7}}, "states_at_the_fermi_level_per_eV_per_atom": 0.44, "mean_states_per_eV_per_atom_in_ranges_from_the_fermi_level": {"−1.5 to 0 eV": 0.17, "−0.3 to 0 eV": 0.28, "0 to 0.3 eV": 0.61, "0 to 1.5 eV": 0.52}, "shares_at_the_fermi_level_percent": {"Ga 4p": 27, "Y 4d": 25, "Ga 4s": 24, "Pt 5d": 20, "the rest": 5}, "states_at_the_fermi_level_per_eV_per_atom_of_its_element": {"Y 4d": 0.75, "Pt 5d": 0.4, "Ga 4s": 0.16, "Ga 4p": 0.18}}, "ground_state": {"method": "r²SCAN", "program": "our DFT code", "energy_above_hull_meV_per_atom": 36, "magnetic_order": "none"}, "notes_on_the_results": {"notes": ["Within 1.5 eV of the Fermi level the density of states, per eV and atom and averaged over about 0.1 eV, is highest (0.64) at +0.20 eV. Within 1.5 eV of the Fermi level it is lowest (0.053) at −0.45 eV."]}, "run_times": {"this_property": ["Our DFT code, r²SCAN single point with density of states (28 atoms, 144 k-points, 700-point k-mesh for the density of states): 2.1 min on 16 vCPUs (AMD EPYC)."]}}